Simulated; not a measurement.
{"formula": "TiNi3Pt4", "space_group": "I4/mmm", "property": "magnetic ground state among collinear orders", "method": {"name": "r²SCAN", "program": "dft", "known_error": "On metals of V to Ni other than oxides and halides in our tests, it told rightly whether a magnet has a net moment or is an antiferromagnet in 82 of 96, made strong magnets' net moments 14% too large on average, and gave moments to 13 of 22 that have no magnetic order. Its competing phases and elements may have used any of our builds. Put on one zero, their energies agreed within 0.13 meV per atom in nine of ten, but about one magnetic run in fifty ended in another state."}, "notes": ["The moments are spins alone, and a site's is that within a sphere whose radius is about 0.4 of its atom's shortest bond.", "A label such as Ni1 counts that element's sites, in the structure's order.", "The values with spin–orbit coupling rest on a further run, with no atom moved and the spins started along c. All the others leave it out.", "Moments that are too large can reverse the polarisation's sign, as they do in iron.", "In our tests r²SCAN made most magnetic metals' net moments too large, a few by over half. A weak moment can be several times too large, and even a large one may not be real."], "caution": "Some of these results are doubtful; see the notes after them.", "structure": {"cell": {"a": 3.848, "c": 14.64}, "sites": [["Ti", "2a", 0, 0, 0], ["Ni", "2b", 0, 0, 0.5], ["Ni", "4e", 0, 0, 0.253], ["Pt", "8g", 0, 0.5, 0.1257]], "relaxed_in": "r²SCAN", "starting_structure": "a calculated one from the Alexandria database"}, "values": {"magnetic_order": "ferromagnetic", "kind_of_order_is_decided_in_this_method": true, "net_moment_μB_per_formula_unit": 2.89, "magnetisation_T": 0.31, "site_moments_μB": {"Ti": -0.1, "Ni1": 0.65, "Ni2": 0.9, "Pt": 0.19}, "spin_polarisation_at_fermi_level_percent": -61, "with_spin_orbit": {"sizes_of_spin_moments_μB": {"Ni": {"from": 0.61, "to": 0.86}, "Pt": 0.18}, "net_spin_moment_μB_per_formula_unit": 2.74}, "without_it_on_the_same_k_points": {"sizes_of_spin_moments_μB": {"Ni": {"from": 0.65, "to": 0.9}, "Pt": 0.19}, "net_spin_moment_μB_per_formula_unit": 2.88}, "list_of_orders": [{"order": "parallel spins", "energy_meV_per_magnetic_atom": 0}, {"order": "spins opposed in half of the Ni2–Ni2 pairs at 2.72 Å and all of the Ni1–Ni2 pairs at 3.62 Å", "energy_meV_per_magnetic_atom": 15.7}, {"order": "spins opposed in 1/4 of the Ni2–Ni2 pairs at 2.72 Å and half of the Ni1–Ni2 pairs at 3.62 Å", "energy_meV_per_magnetic_atom": 26}, {"order": "spins opposed in all of the Ni2–Ni2 pairs at 2.72 Å and none of the Ni1–Ni2 pairs at 3.62 Å (0.4 to 0.6 μB on Ni)", "energy_meV_per_magnetic_atom": 40}]}, "ground_state": {"method": "r²SCAN", "program": "dft", "energy_above_hull_meV_per_atom": 30}, "notes_on_the_results": {"notes": ["By their coarse meshes of k-points, the list's energies can be several meV off.", "The polarisation is averaged over about 0.1 eV, and is negative since it favours the minority spin.", "This is the lowest state found from 12 collinear starts. The list's distances and energies, per Ni, are from rougher runs with fewer k-points, on the structure relaxed from parallel spins. With the two compared states relaxed and with the full k-points, the best other state lies 13.8 meV per Ni higher. The list leaves out further states, from +39 up."]}}